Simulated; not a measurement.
{"formula": "MgMo4Rh5", "space_group": "P4/mmm", "property": "optical response and colour of a metal", "method": {"name": "r²SCAN", "program": "dft", "known_error": "In our tests on 21 metals, its reflectance near 633 nm missed the measured one by 4 percentage points in the median, but by 19 to 28 in copper, TiN and AuAl₂, and in an earlier test by 38 in VN."}, "notes": ["The spectrum is that of independent particles, without local fields or spin–orbit coupling. The free electrons' damping isn't calculated, but taken as 0.1 eV. The transitions between bands are smeared by 0.1 eV, and their lifetimes, which would smooth peaks and dips, are left out.", "A reflectance is a flat surface's at normal incidence, and the colour is that of its mirror reflection in daylight. They and ε are means over polarisations. The film is free-standing and has that mean ε, and the sunlight is AM1.5G. The sphere is far smaller than the wavelength, and a value for a range is a mean over photon energy.", "The lowest plasmon is taken as the first energy at which ε₁ rises through zero with an ε₂ under 2, or under 5 if that zero is sharp. The strongest peak of energy loss can lie far higher. Over 8 eV ε₁ often grazes zero, so the plasmon can be many eV wide, and another zero could have counted. Its energy hasn't been tested against measurement."], "values": {"unscreened_plasma_energy_of_free_electrons_eV": 6.33, "least_unscreened_plasma_energy_over_polarisations_eV": 5.05, "polarisation_of_plasmon_and_onset": "across c", "lowest_plasmon_eV": 10.19, "interband_onset_eV": null, "reflectance_percent": {"450 nm": 65, "550 nm": 67, "633 nm": 66, "650 nm": 66}, "permittivity_at_633_nm": {"ε1": -4.6, "ε2": 42}, "interband_ε2": {"0.5 eV": 52, "0.75 eV": 40, "1 eV": 49, "1.25 eV": 50, "1.5 eV": 46, "2 eV": 41, "3 eV": 25, "5 eV": 9.5}, "plasmonic_quality_−ε1/ε2_at_633_nm": 0.11, "colour_CIELAB": {"L*": 85, "a*": 0, "b*": 1, "C*": 1}, "sunlight_absorbed_by_an_opaque_piece_percent": 31, "daylight_through_a_10_nm_film_percent": 10, "width_of_hyperbolic_range_eV": 0.0, "absorption_of_a_small_sphere_in_water_um2_per_um3": {"400 to 700 nm": 8.2, "700 to 1350 nm": 3.0}, "mean_interband_ε2_from_800_to_2500_nm": 47}, "structure": {"cell": {"a": 2.768, "c": 18.99}, "sites": [["Mg", "1a", 0, 0, 0], ["Mo", "2g", 0, 0, 0.1956], ["Mo", "2g", 0, 0, 0.3986], ["Rh", "1d", 0.5, 0.5, 0.5], ["Rh", "2h", 0.5, 0.5, 0.1008], ["Rh", "2h", 0.5, 0.5, 0.2982]], "relaxed_in": "r²SCAN", "starting_structure": "a calculated one from the Alexandria database"}, "ground_state": {"method": "r²SCAN", "program": "dft", "energy_above_hull_meV_per_atom": 31, "magnetic_order": "none"}, "notes_on_the_results": {"notes": ["The free electrons' plasma energy is 6.33 eV (6.9 across c and 5.0 along c). The plasmon is given for light polarised across c, where the crystal conducts best. That polarisation's ε₁ first rises through zero at 1.43 eV, but with an ε₂ of 49 that is too damped to count as a plasmon. The lowest zero that is sharp, or has little loss, is the plasmon at 10.19 eV.", "For light polarised across c, the ε₂ of the transitions between bands is already over 1 at 0.3 eV, the lowest energy that is looked at, so no onset is given. A clear window, in which it stays under 1 just above the plasmon, is looked for only where the plasmon lies under 5 eV.", "At 633 nm, depending on the polarisation, it reflects 68% across c and 63% along c, a contrast of 5 points.", "The absorption of a small sphere of it in water has no strong, clear peak between 0.5 and 5 eV, but rises to 43 μm² per μm³ by 5 eV. The sphere's plasmon needs ε₁ near −3.5 and a small ε₂.", "From 1.43 eV to 1.54 eV, ε₁ is negative for one polarisation and positive for another. But to count as hyperbolic it has to be larger in size than ε₂ in both, and no such range is 0.05 eV wide. Within that stretch it comes nearest at 1.48 eV, where ε is 0.19 + 49i across c and −9.0 + 45i along c."]}, "run_times": {"this_property": ["r²SCAN single point with independent-particle optics (10 atoms, 484 k-points, 242-point k-mesh for the optics, 168 bands, k·p interpolation between the k-points): 2.5 min on 4 vCPUs (AMD EPYC)."]}}